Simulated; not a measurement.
{"series": "The ions of RhX, in the gas", "what_changes": "the ligand X", "about": "These values are gathered from the members' own records, and the series may have further members that aren't given here. A pair of members is compared in the methods that have both. The methods disagree on it if two put it in opposite orders, each by more than any stated margin, and it's otherwise too close to tell if one is within that margin. Signs are counted likewise. A percentage is null where the mean size is within the margin. Agreement between methods doesn't show that they're right.", "quantities": [{"quantity": "the vertical ionisation energy, in eV", "methods_and_checks": ["Single points in PySCF, in a triple-zeta basis with diffuse functions (quadruple zeta for CCSD(T)), on ωB97X-D3(BJ) structures, with a shared spin–orbit shift and, unless the value is vertical, zero-point energy. A member may never have been made. The check that follows covers only the members that are marked as within it. On 24 measured vertical ionisation energies of transition metals' compounds (d⁰ and d¹⁰ halides and oxides, metallocenes and two carbonyls), ωB97M-V is off by a mean of 0.22 eV (2.3%), which passes the limit of 5% that was set beforehand, as do its trends."], "members": [{"member": "RhCp (X = Cp)", "note": "In the reference determinant of B2GP-PLYP-D3(BJ), RhCp⁺ at the neutral's structure is a mixture of spins (⟨S²⟩ is 1.07, against 0.75 for a pure doublet), which makes B2GP-PLYP-D3(BJ) less sure.", "ωB97M-V": 6.71, "PBE0-D3(BJ)": 6.72, "r²SCAN-D4": 6.65, "B2GP-PLYP-D3(BJ)": 6.77, "CCSD(T)": 6.61}, {"member": "Rh(MeCp) (X = MeCp, methylcyclopentadienyl)", "note": "In the reference determinant of B2GP-PLYP-D3(BJ), Rh(MeCp)⁺ at the neutral's structure is a mixture of spins (⟨S²⟩ is 1.08, against 0.75 for a pure doublet), which makes B2GP-PLYP-D3(BJ) less sure.", "ωB97M-V": 6.48, "PBE0-D3(BJ)": 6.46, "r²SCAN-D4": 6.38, "B2GP-PLYP-D3(BJ)": 6.54, "CCSD(T)": 6.39}, {"member": "Rh(EtCp) (X = EtCp, ethylcyclopentadienyl)", "note": "In the reference determinant of B2GP-PLYP-D3(BJ), Rh(EtCp)⁺ at the neutral's structure is a mixture of spins (⟨S²⟩ is 1.08, against 0.75 for a pure doublet), which makes B2GP-PLYP-D3(BJ) less sure.", "ωB97M-V": 6.46, "PBE0-D3(BJ)": 6.44, "r²SCAN-D4": 6.36, "B2GP-PLYP-D3(BJ)": 6.52, "CCSD(T)": 6.37}, {"member": "Rh(C5Me5) (X = C5Me5, pentamethylcyclopentadienyl)", "note": "In the reference determinant of B2GP-PLYP-D3(BJ), Rh(C5Me5)⁺ at the neutral's structure is a mixture of spins (⟨S²⟩ is 1.09, against 0.75 for a pure doublet), which makes B2GP-PLYP-D3(BJ) less sure.", "ωB97M-V": 5.75, "PBE0-D3(BJ)": 5.7, "r²SCAN-D4": 5.6, "B2GP-PLYP-D3(BJ)": 5.8}, {"member": "Rh(allyl) (X = allyl, allyl)", "ωB97M-V": 6.93, "PBE0-D3(BJ)": 6.92, "r²SCAN-D4": 6.97, "B2GP-PLYP-D3(BJ)": 7.14, "CCSD(T)": 7.11}, {"member": "RhH (X = H)", "note": "In the reference determinant of B2GP-PLYP-D3(BJ), RhH⁺ at the neutral's structure is a mixture of spins (⟨S²⟩ is 0.98, against 0.75 for a pure doublet), which makes B2GP-PLYP-D3(BJ) less sure.", "ωB97M-V": 8.29, "PBE0-D3(BJ)": 8.56, "r²SCAN-D4": 8.7, "B2GP-PLYP-D3(BJ)": 8.55, "CCSD(T)": 8.4}, {"member": "RhMe (X = Me)", "note": "In the reference determinant of CCSD(T), RhMe⁺ at the neutral's structure is a mixture of spins (⟨S²⟩ is 0.99, against 0.75 for a pure doublet), which makes CCSD(T) and B2GP-PLYP-D3(BJ) less sure. The singlet of RhMe lies too close to its triplet to be sure of its spin.", "ωB97M-V": 7.76, "PBE0-D3(BJ)": 7.99, "r²SCAN-D4": 8.08, "B2GP-PLYP-D3(BJ)": 8.1, "CCSD(T)": 7.94}, {"member": "Rh(SiH3) (X = SiH3, silyl)", "note": "In the reference determinant of CCSD(T), Rh(SiH3)⁺ at the neutral's structure is a mixture of spins (⟨S²⟩ is 1.04, against 0.75 for a pure doublet), which makes CCSD(T) and B2GP-PLYP-D3(BJ) less sure.", "ωB97M-V": 8.12, "PBE0-D3(BJ)": 8.36, "r²SCAN-D4": 8.47, "B2GP-PLYP-D3(BJ)": 8.41, "CCSD(T)": 8.36}, {"member": "RhF (X = F)", "note": "In r²SCAN-D4, RhF slid away from the electronic state that it started in.", "ωB97M-V": 9.29, "PBE0-D3(BJ)": 9.19, "r²SCAN-D4": 9.09, "B2GP-PLYP-D3(BJ)": 9.28, "CCSD(T)": 9.23}, {"member": "RhCl (X = Cl)", "ωB97M-V": 9.14, "PBE0-D3(BJ)": 9.0, "r²SCAN-D4": 8.88, "B2GP-PLYP-D3(BJ)": 9.08, "CCSD(T)": 9.07}, {"member": "RhBr (X = Br)", "note": "The spin–orbit shift, which is only rough for a transition metal's ions, is 0.16 eV for this value.", "ωB97M-V": 8.8, "PBE0-D3(BJ)": 8.69, "r²SCAN-D4": 8.59, "B2GP-PLYP-D3(BJ)": 8.83, "CCSD(T)": 8.78}, {"member": "RhI (X = I)", "note": "The spin–orbit shift, which is only rough for a transition metal's ions, is 0.27 eV for this value.", "ωB97M-V": 8.27, "PBE0-D3(BJ)": 8.23, "r²SCAN-D4": 8.13, "B2GP-PLYP-D3(BJ)": 8.29, "CCSD(T)": 8.26}, {"member": "Rh(NH2) (X = NH2, amido)", "ωB97M-V": 7.51, "PBE0-D3(BJ)": 7.4, "r²SCAN-D4": 7.4, "B2GP-PLYP-D3(BJ)": 7.48, "CCSD(T)": 7.5}, {"member": "Rh(NMe2) (X = NMe2, dimethylamido)", "ωB97M-V": 6.82, "PBE0-D3(BJ)": 6.71, "r²SCAN-D4": 6.73, "B2GP-PLYP-D3(BJ)": 6.82, "CCSD(T)": 6.87}, {"member": "Rh(OH) (X = OH, hydroxo)", "ωB97M-V": 8.46, "PBE0-D3(BJ)": 8.31, "r²SCAN-D4": 8.24, "B2GP-PLYP-D3(BJ)": 8.51, "CCSD(T)": 8.41}, {"member": "Rh(OMe) (X = OMe, methoxo)", "ωB97M-V": 7.97, "PBE0-D3(BJ)": 7.79, "r²SCAN-D4": 7.7, "B2GP-PLYP-D3(BJ)": 8.05, "CCSD(T)": 7.97}, {"member": "Rh(O2CH) (X = O2CH, formato)", "ωB97M-V": 8.93, "PBE0-D3(BJ)": 8.73, "r²SCAN-D4": 8.57, "B2GP-PLYP-D3(BJ)": 8.9, "CCSD(T)": 8.85}, {"member": "Rh(OAc) (X = OAc, acetato)", "ωB97M-V": 8.58, "PBE0-D3(BJ)": 8.36, "r²SCAN-D4": 8.19, "B2GP-PLYP-D3(BJ)": 8.53, "CCSD(T)": 8.52}, {"member": "Rh(acac) (X = acac, acetylacetonato)", "note": "The methods disagree on the spin of Rh(acac): the triplet is lower in B2GP-PLYP-D3(BJ), by up to 0.03 eV. The relaxed Rh(acac) is taken as the singlet in every method. In ωB97M-V, Rh(acac) is a mixture of spins (⟨S²⟩ is 0.41, against 0.00 for a pure singlet), and no energy is corrected for that.", "ωB97M-V": 7.12, "PBE0-D3(BJ)": 6.96, "r²SCAN-D4": 6.82, "B2GP-PLYP-D3(BJ)": 7.02, "CCSD(T)": 7.06}, {"member": "Rh(hfac) (X = hfac, hexafluoroacetylacetonato)", "note": "The singlet of Rh(hfac) lies too close to its triplet to be sure of its spin.", "ωB97M-V": 8.71, "PBE0-D3(BJ)": 8.59, "r²SCAN-D4": 8.3, "B2GP-PLYP-D3(BJ)": 8.79}, {"member": "Rh(thd) (X = thd, 2,2,6,6-tetramethyl-3,5-heptanedionato)", "note": "The triplet of Rh(thd) lies too close to its singlet to be sure of its spin. In ωB97M-V, Rh(thd) is a mixture of spins (⟨S²⟩ is 0.38, against 0.00 for a pure singlet), and no energy is corrected for that.", "ωB97M-V": 6.94, "PBE0-D3(BJ)": 6.74, "r²SCAN-D4": 6.59, "B2GP-PLYP-D3(BJ)": 6.81}, {"member": "Rh(Me-amd) (X = Me-amd, N,N'-dimethylacetamidinato)", "note": "In the reference determinant of CCSD(T), Rh(Me-amd)⁺ at the neutral's structure is a mixture of spins (⟨S²⟩ is 0.98, against 0.75 for a pure doublet), which makes CCSD(T) and B2GP-PLYP-D3(BJ) less sure. The triplet of Rh(Me-amd) lies too close to its singlet to be sure of its spin. Its own record has more doubts.", "ωB97M-V": 6.4, "PBE0-D3(BJ)": 6.28, "r²SCAN-D4": 6.23, "B2GP-PLYP-D3(BJ)": 6.49, "CCSD(T)": 6.41}, {"member": "Rh(iPr-amd) (X = iPr-amd, N,N'-diisopropylacetamidinato)", "note": "In the reference determinant of B2GP-PLYP-D3(BJ), Rh(iPr-amd)⁺ at the neutral's structure is a mixture of spins (⟨S²⟩ is 1.32, against 0.75 for a pure doublet), which makes B2GP-PLYP-D3(BJ) less sure. The triplet of Rh(iPr-amd) lies too close to its singlet to be sure of its spin. Its own record has more doubts.", "ωB97M-V": 6.27, "PBE0-D3(BJ)": 6.15, "r²SCAN-D4": 6.08, "B2GP-PLYP-D3(BJ)": 6.36}, {"member": "Rh(dmae) (X = dmae, 2-dimethylaminoethoxo)", "note": "In the reference determinant of B2GP-PLYP-D3(BJ), Rh(dmae)⁺ at the neutral's structure is a mixture of spins (⟨S²⟩ is 0.96, against 0.75 for a pure doublet), which makes B2GP-PLYP-D3(BJ) less sure. The triplet of Rh(dmae) lies too close to its singlet to be sure of its spin. Its own record has more doubts.", "ωB97M-V": 6.47, "PBE0-D3(BJ)": 6.32, "r²SCAN-D4": 6.17, "B2GP-PLYP-D3(BJ)": 6.49, "CCSD(T)": 6.43}], "agreement": {"margin": 0.05, "all methods": {"on_each_member's_sign": {"agree": 24, "disagree": 0}, "on_each_pair's_order": {"agree": 249, "disagree": 15, "too_close_to_tell": 12}}, "PBE0-D3(BJ) against ωB97M-V": {"on_each_member's_sign": {"agree": 24, "disagree": 0}, "on_each_pair's_order": {"agree": 257, "disagree": 4, "too_close_to_tell": 15}, "mean_difference": -0.0658, "mean_absolute_difference_as_percent_of_the_mean_size": 1.7, "mean_absolute_difference_in_changes_between_members_as_percent_of_their_mean_size": 11.4}, "r²SCAN-D4 against ωB97M-V": {"on_each_member's_sign": {"agree": 24, "disagree": 0}, "on_each_pair's_order": {"agree": 254, "disagree": 14, "too_close_to_tell": 8}, "mean_difference": -0.136, "mean_absolute_difference_as_percent_of_the_mean_size": 3.0, "mean_absolute_difference_in_changes_between_members_as_percent_of_their_mean_size": 19.0}, "B2GP-PLYP-D3(BJ) against ωB97M-V": {"on_each_member's_sign": {"agree": 24, "disagree": 0}, "on_each_pair's_order": {"agree": 258, "disagree": 2, "too_close_to_tell": 16}, "mean_difference": 0.0575, "mean_absolute_difference_as_percent_of_the_mean_size": 1.2, "mean_absolute_difference_in_changes_between_members_as_percent_of_their_mean_size": 10.3}, "CCSD(T) against ωB97M-V": {"on_each_member's_sign": {"agree": 20, "disagree": 0}, "on_each_pair's_order": {"agree": 177, "disagree": 1, "too_close_to_tell": 12}, "mean_difference": 0.0015, "mean_absolute_difference_as_percent_of_the_mean_size": 1.0, "mean_absolute_difference_in_changes_between_members_as_percent_of_their_mean_size": 9.2}}}, {"quantity": "the adiabatic ionisation energy, in eV", "methods_and_checks": ["Single points in PySCF, in a triple-zeta basis with diffuse functions (quadruple zeta for CCSD(T)), on ωB97X-D3(BJ) structures, with a shared spin–orbit shift and, unless the value is vertical, zero-point energy. A member may never have been made. Each ion has the lowest form that any start reached. Other isomers weren't searched for, and may lie lower. The check that follows covers only the members that are marked as within it. On 23 measured adiabatic ionisation energies of transition metals' compounds (small oxides, carbonyls, Cp compounds and three monofluorides), ωB97M-V is off by a mean of 0.22 eV (2.9%), which passes the limit of 5% that was set beforehand, as do its trends."], "members": [{"member": "RhCp (X = Cp)", "ωB97M-V": 6.57, "PBE0-D3(BJ)": 6.54, "r²SCAN-D4": 6.48, "B2GP-PLYP-D3(BJ)": 6.43, "CCSD(T)": 6.45}, {"member": "Rh(MeCp) (X = MeCp, methylcyclopentadienyl)", "ωB97M-V": 6.3, "PBE0-D3(BJ)": 6.26, "r²SCAN-D4": 6.19, "B2GP-PLYP-D3(BJ)": 6.16, "CCSD(T)": 6.2}, {"member": "Rh(EtCp) (X = EtCp, ethylcyclopentadienyl)", "ωB97M-V": 6.28, "PBE0-D3(BJ)": 6.24, "r²SCAN-D4": 6.17, "B2GP-PLYP-D3(BJ)": 6.13, "CCSD(T)": 6.17}, {"member": "Rh(C5Me5) (X = C5Me5, pentamethylcyclopentadienyl)", "ωB97M-V": 5.59, "PBE0-D3(BJ)": 5.51, "r²SCAN-D4": 5.43, "B2GP-PLYP-D3(BJ)": 5.42}, {"member": "Rh(allyl) (X = allyl, allyl)", "ωB97M-V": 6.83, "PBE0-D3(BJ)": 6.86, "r²SCAN-D4": 6.93, "B2GP-PLYP-D3(BJ)": 7.13, "CCSD(T)": 7.04}, {"member": "RhH (X = H)", "ωB97M-V": 8.26, "PBE0-D3(BJ)": 8.54, "r²SCAN-D4": 8.69, "B2GP-PLYP-D3(BJ)": 8.47, "CCSD(T)": 8.39}, {"member": "RhMe (X = Me)", "note": "The singlet of RhMe lies too close to its triplet to be sure of its spin. In the reference determinant of CCSD(T), RhMe⁺ is a mixture of spins (⟨S²⟩ is 0.96, against 0.75 for a pure doublet), which makes CCSD(T) and B2GP-PLYP-D3(BJ) less sure.", "ωB97M-V": 7.68, "PBE0-D3(BJ)": 7.9, "r²SCAN-D4": 7.99, "B2GP-PLYP-D3(BJ)": 8.0, "CCSD(T)": 7.86}, {"member": "Rh(SiH3) (X = SiH3, silyl)", "note": "Rh(SiH3)⁺ has 1 new Rh–H contact at a bonding distance (1.59 Å). So this value isn't comparable with an intact ion's.", "ωB97M-V": 7.19, "PBE0-D3(BJ)": 7.37, "r²SCAN-D4": 7.32, "B2GP-PLYP-D3(BJ)": 7.22, "CCSD(T)": 7.24}, {"member": "RhF (X = F)", "note": "In r²SCAN-D4, RhF slid away from the electronic state that it started in.", "ωB97M-V": 9.17, "PBE0-D3(BJ)": 9.06, "r²SCAN-D4": 9.01, "B2GP-PLYP-D3(BJ)": 9.16, "CCSD(T)": 9.11}, {"member": "RhCl (X = Cl)", "ωB97M-V": 9.02, "PBE0-D3(BJ)": 8.91, "r²SCAN-D4": 8.78, "B2GP-PLYP-D3(BJ)": 9.05, "CCSD(T)": 8.95}, {"member": "RhBr (X = Br)", "note": "The spin–orbit shift, which is only rough for a transition metal's ions, is 0.16 eV for this value.", "ωB97M-V": 8.78, "PBE0-D3(BJ)": 8.65, "r²SCAN-D4": 8.55, "B2GP-PLYP-D3(BJ)": 8.74, "CCSD(T)": 8.72}, {"member": "RhI (X = I)", "note": "The spin–orbit shift, which is only rough for a transition metal's ions, is 0.27 eV for this value. The doublet of RhI⁺ lies too close to its quartet to be sure of its spin.", "ωB97M-V": 8.28, "PBE0-D3(BJ)": 8.22, "r²SCAN-D4": 8.12, "B2GP-PLYP-D3(BJ)": 8.29, "CCSD(T)": 8.26}, {"member": "Rh(NH2) (X = NH2, amido)", "ωB97M-V": 7.52, "PBE0-D3(BJ)": 7.41, "r²SCAN-D4": 7.42, "B2GP-PLYP-D3(BJ)": 7.5, "CCSD(T)": 7.52}, {"member": "Rh(NMe2) (X = NMe2, dimethylamido)", "note": "The doublet of Rh(NMe2)⁺ lies too close to its quartet to be sure of its spin.", "ωB97M-V": 6.74, "PBE0-D3(BJ)": 6.67, "r²SCAN-D4": 6.71, "B2GP-PLYP-D3(BJ)": 6.77, "CCSD(T)": 6.83}, {"member": "Rh(OH) (X = OH, hydroxo)", "note": "The doublet of Rh(OH)⁺ lies too close to its quartet to be sure of its spin.", "ωB97M-V": 8.42, "PBE0-D3(BJ)": 8.28, "r²SCAN-D4": 8.22, "B2GP-PLYP-D3(BJ)": 8.39, "CCSD(T)": 8.37}, {"member": "Rh(OMe) (X = OMe, methoxo)", "note": "Rh(OMe)⁺ has 1 stretched or broken C–H bond (2.99 Å) and 1 new Rh–H contact at a bonding distance (1.50 Å). So this value isn't comparable with an intact ion's.", "ωB97M-V": 7.02, "PBE0-D3(BJ)": 7.14, "r²SCAN-D4": 7.13, "B2GP-PLYP-D3(BJ)": 7.01, "CCSD(T)": 6.94}, {"member": "Rh(O2CH) (X = O2CH, formato)", "ωB97M-V": 8.37, "PBE0-D3(BJ)": 8.34, "r²SCAN-D4": 8.23, "B2GP-PLYP-D3(BJ)": 8.42, "CCSD(T)": 8.29}, {"member": "Rh(OAc) (X = OAc, acetato)", "ωB97M-V": 7.9, "PBE0-D3(BJ)": 7.83, "r²SCAN-D4": 7.71, "B2GP-PLYP-D3(BJ)": 7.92, "CCSD(T)": 7.83}, {"member": "Rh(acac) (X = acac, acetylacetonato)", "note": "The methods disagree on the spin of Rh(acac): the triplet is lower in B2GP-PLYP-D3(BJ), by up to 0.03 eV. The relaxed Rh(acac) is taken as the singlet in every method. In ωB97M-V, Rh(acac) is a mixture of spins (⟨S²⟩ is 0.41, against 0.00 for a pure singlet), and no energy is corrected for that.", "ωB97M-V": 6.99, "PBE0-D3(BJ)": 6.83, "r²SCAN-D4": 6.71, "B2GP-PLYP-D3(BJ)": 6.88, "CCSD(T)": 6.93}, {"member": "Rh(hfac) (X = hfac, hexafluoroacetylacetonato)", "note": "The singlet of Rh(hfac) lies too close to its triplet to be sure of its spin.", "ωB97M-V": 8.15, "PBE0-D3(BJ)": 8.01, "r²SCAN-D4": 7.82, "B2GP-PLYP-D3(BJ)": 8.18}, {"member": "Rh(thd) (X = thd, 2,2,6,6-tetramethyl-3,5-heptanedionato)", "note": "The triplet of Rh(thd) lies too close to its singlet to be sure of its spin. In ωB97M-V, Rh(thd) is a mixture of spins (⟨S²⟩ is 0.38, against 0.00 for a pure singlet), and no energy is corrected for that.", "ωB97M-V": 6.82, "PBE0-D3(BJ)": 6.62, "r²SCAN-D4": 6.5, "B2GP-PLYP-D3(BJ)": 6.68}, {"member": "Rh(Me-amd) (X = Me-amd, N,N'-dimethylacetamidinato)", "note": "The triplet of Rh(Me-amd) lies too close to its singlet to be sure of its spin. In the reference determinant of CCSD(T), Rh(Me-amd) is a mixture of spins (⟨S²⟩ is 0.49, against 0.00 for a pure singlet), which makes CCSD(T) and B2GP-PLYP-D3(BJ) less sure.", "ωB97M-V": 6.29, "PBE0-D3(BJ)": 6.14, "r²SCAN-D4": 6.04, "B2GP-PLYP-D3(BJ)": 6.23, "CCSD(T)": 6.24}, {"member": "Rh(iPr-amd) (X = iPr-amd, N,N'-diisopropylacetamidinato)", "note": "The triplet of Rh(iPr-amd) lies too close to its singlet to be sure of its spin. In ωB97M-V, Rh(iPr-amd) is a mixture of spins (⟨S²⟩ is 0.16, against 0.00 for a pure singlet), and no energy is corrected for that.", "ωB97M-V": 6.13, "PBE0-D3(BJ)": 5.96, "r²SCAN-D4": 5.85, "B2GP-PLYP-D3(BJ)": 6.09}, {"member": "Rh(dmae) (X = dmae, 2-dimethylaminoethoxo)", "note": "The triplet of Rh(dmae) lies too close to its singlet to be sure of its spin. In ωB97M-V, Rh(dmae) is a mixture of spins (⟨S²⟩ is 0.29, against 0.00 for a pure singlet), and no energy is corrected for that.", "ωB97M-V": 6.29, "PBE0-D3(BJ)": 6.14, "r²SCAN-D4": 6.01, "B2GP-PLYP-D3(BJ)": 6.17, "CCSD(T)": 6.18}], "agreement": {"margin": 0.05, "all methods": {"on_each_member's_sign": {"agree": 24, "disagree": 0}, "on_each_pair's_order": {"agree": 253, "disagree": 11, "too_close_to_tell": 12}}, "PBE0-D3(BJ) against ωB97M-V": {"on_each_member's_sign": {"agree": 24, "disagree": 0}, "on_each_pair's_order": {"agree": 260, "disagree": 3, "too_close_to_tell": 13}, "mean_difference": -0.0483, "mean_absolute_difference_as_percent_of_the_mean_size": 1.6, "mean_absolute_difference_in_changes_between_members_as_percent_of_their_mean_size": 11.4}, "r²SCAN-D4 against ωB97M-V": {"on_each_member's_sign": {"agree": 24, "disagree": 0}, "on_each_pair's_order": {"agree": 257, "disagree": 7, "too_close_to_tell": 12}, "mean_difference": -0.107, "mean_absolute_difference_as_percent_of_the_mean_size": 2.7, "mean_absolute_difference_in_changes_between_members_as_percent_of_their_mean_size": 17.5}, "B2GP-PLYP-D3(BJ) against ωB97M-V": {"on_each_member's_sign": {"agree": 24, "disagree": 0}, "on_each_pair's_order": {"agree": 259, "disagree": 5, "too_close_to_tell": 12}, "mean_difference": -0.00625, "mean_absolute_difference_as_percent_of_the_mean_size": 1.3, "mean_absolute_difference_in_changes_between_members_as_percent_of_their_mean_size": 11.6}, "CCSD(T) against ωB97M-V": {"on_each_member's_sign": {"agree": 20, "disagree": 0}, "on_each_pair's_order": {"agree": 175, "disagree": 3, "too_close_to_tell": 12}, "mean_difference": -0.019, "mean_absolute_difference_as_percent_of_the_mean_size": 1.1, "mean_absolute_difference_in_changes_between_members_as_percent_of_their_mean_size": 9.2}}}, {"quantity": "the adiabatic electron affinity, in eV", "methods_and_checks": ["Single points in PySCF, in a triple-zeta basis with diffuse functions (quadruple zeta for CCSD(T)), on ωB97X-D3(BJ) structures, with a shared spin–orbit shift and, unless the value is vertical, zero-point energy. A member may never have been made. Each ion has the lowest form that any start reached. Other isomers weren't searched for, and may lie lower. The check that follows covers only the members that are marked as within it. On 36 measured adiabatic electron affinities of transition metals' compounds (mostly oxides and carbonyls, with only two halides), ωB97M-V is off by a mean of 0.20 eV (9.8%), which passes the limit of 12% that was set beforehand, as do its trends."], "members": [{"member": "RhCp (X = Cp)", "ωB97M-V": 0.5, "PBE0-D3(BJ)": 0.63, "r²SCAN-D4": 0.78, "B2GP-PLYP-D3(BJ)": 0.62, "CCSD(T)": 0.76}, {"member": "Rh(MeCp) (X = MeCp, methylcyclopentadienyl)", "ωB97M-V": 0.5, "PBE0-D3(BJ)": 0.62, "r²SCAN-D4": 0.77, "B2GP-PLYP-D3(BJ)": 0.62, "CCSD(T)": 0.76}, {"member": "Rh(EtCp) (X = EtCp, ethylcyclopentadienyl)", "PBE0-D3(BJ)": 0.63, "r²SCAN-D4": 0.79, "B2GP-PLYP-D3(BJ)": 0.63, "CCSD(T)": 0.77}, {"member": "Rh(C5Me5) (X = C5Me5, pentamethylcyclopentadienyl)", "ωB97M-V": 0.49, "PBE0-D3(BJ)": 0.6, "r²SCAN-D4": 0.76, "B2GP-PLYP-D3(BJ)": 0.59}, {"member": "Rh(allyl) (X = allyl, allyl)", "note": "Rh(allyl)⁻ holds its electron so weakly that more diffuse functions might bind it markedly more.", "ωB97M-V": 0.1, "PBE0-D3(BJ)": 0.27, "r²SCAN-D4": 0.36, "B2GP-PLYP-D3(BJ)": 0.23, "CCSD(T)": 0.32}, {"member": "RhH (X = H)", "note": "In the reference determinant of CCSD(T), RhH⁻ is a mixture of spins (⟨S²⟩ is 1.13, against 0.75 for a pure doublet), which makes CCSD(T) and B2GP-PLYP-D3(BJ) less sure.", "ωB97M-V": 0.78, "PBE0-D3(BJ)": 0.8, "r²SCAN-D4": 0.91, "B2GP-PLYP-D3(BJ)": 0.62, "CCSD(T)": 0.95}, {"member": "RhMe (X = Me)", "note": "The singlet of RhMe lies too close to its triplet to be sure of its spin. In the reference determinant of CCSD(T), RhMe⁻ is a mixture of spins (⟨S²⟩ is 1.18, against 0.75 for a pure doublet), which makes CCSD(T) and B2GP-PLYP-D3(BJ) less sure.", "ωB97M-V": 0.8, "PBE0-D3(BJ)": 0.79, "r²SCAN-D4": 0.93, "B2GP-PLYP-D3(BJ)": 0.67, "CCSD(T)": 0.97}, {"member": "Rh(SiH3) (X = SiH3, silyl)", "note": "In the reference determinant of B2GP-PLYP-D3(BJ), Rh(SiH3)⁻ is a mixture of spins (⟨S²⟩ is 1.18, against 0.75 for a pure doublet), which makes B2GP-PLYP-D3(BJ) less sure.", "ωB97M-V": 1.4, "PBE0-D3(BJ)": 1.35, "r²SCAN-D4": 1.46, "B2GP-PLYP-D3(BJ)": 1.31, "CCSD(T)": 1.58}, {"member": "RhF (X = F)", "note": "The methods disagree on the spin of RhF⁻: the doublet is lower in ωB97M-V, by up to 0.05 eV. The relaxed RhF⁻ is taken as the quartet in every method. In r²SCAN-D4, RhF slid away from the electronic state that it started in. Its own record has more doubts.", "ωB97M-V": 1.08, "PBE0-D3(BJ)": 1.28, "r²SCAN-D4": 1.43, "B2GP-PLYP-D3(BJ)": 1.27, "CCSD(T)": 1.35}, {"member": "RhCl (X = Cl)", "note": "In ωB97M-V, RhCl⁻ is a mixture of spins (⟨S²⟩ is 1.00, against 0.75 for a pure doublet), and no energy is corrected for that.", "ωB97M-V": 1.52, "PBE0-D3(BJ)": 1.5, "r²SCAN-D4": 1.64, "B2GP-PLYP-D3(BJ)": 1.41, "CCSD(T)": 1.58}, {"member": "RhBr (X = Br)", "note": "In the reference determinant of CCSD(T), RhBr⁻ is a mixture of spins (⟨S²⟩ is 1.49, against 0.75 for a pure doublet), which makes CCSD(T) less sure.", "ωB97M-V": 1.59, "PBE0-D3(BJ)": 1.55, "r²SCAN-D4": 1.68, "B2GP-PLYP-D3(BJ)": 1.67, "CCSD(T)": 1.64}, {"member": "RhI (X = I)", "note": "In the reference determinant of CCSD(T), RhI⁻ is a mixture of spins (⟨S²⟩ is 1.34, against 0.75 for a pure doublet), which makes CCSD(T) less sure.", "ωB97M-V": 1.67, "PBE0-D3(BJ)": 1.57, "r²SCAN-D4": 1.67, "B2GP-PLYP-D3(BJ)": 1.68, "CCSD(T)": 1.67}, {"member": "Rh(NH2) (X = NH2, amido)", "note": "In ωB97M-V, Rh(NH2)⁻ is a mixture of spins (⟨S²⟩ is 0.96, against 0.75 for a pure doublet), and no energy is corrected for that.", "ωB97M-V": 0.68, "PBE0-D3(BJ)": 0.74, "r²SCAN-D4": 0.86, "B2GP-PLYP-D3(BJ)": 0.69, "CCSD(T)": 0.92}, {"member": "Rh(NMe2) (X = NMe2, dimethylamido)", "note": "In ωB97M-V, Rh(NMe2)⁻ is a mixture of spins (⟨S²⟩ is 1.12, against 0.75 for a pure doublet), and no energy is corrected for that.", "ωB97M-V": 0.61, "PBE0-D3(BJ)": 0.65, "r²SCAN-D4": 0.77, "B2GP-PLYP-D3(BJ)": 0.58, "CCSD(T)": 0.82}, {"member": "Rh(OH) (X = OH, hydroxo)", "note": "The methods disagree on the spin of Rh(OH)⁻: the quartet is lower in B2GP-PLYP-D3(BJ), by up to 0.02 eV. The relaxed Rh(OH)⁻ is taken as the doublet in every method. In ωB97M-V, Rh(OH)⁻ is a mixture of spins (⟨S²⟩ is 1.22, against 0.75 for a pure doublet), and no energy is corrected for that.", "ωB97M-V": 0.93, "PBE0-D3(BJ)": 0.99, "r²SCAN-D4": 1.13, "B2GP-PLYP-D3(BJ)": 0.96, "CCSD(T)": 1.12}, {"member": "Rh(OMe) (X = OMe, methoxo)", "note": "The methods disagree on the spin of Rh(OMe)⁻: the quartet is lower in B2GP-PLYP-D3(BJ), by up to 0.04 eV. The relaxed Rh(OMe)⁻ is taken as the doublet in every method. In ωB97M-V, Rh(OMe)⁻ is a mixture of spins (⟨S²⟩ is 1.31, against 0.75 for a pure doublet), and no energy is corrected for that.", "ωB97M-V": 0.95, "PBE0-D3(BJ)": 1.0, "r²SCAN-D4": 1.11, "B2GP-PLYP-D3(BJ)": 0.97, "CCSD(T)": 1.12}, {"member": "Rh(O2CH) (X = O2CH, formato)", "note": "The doublet of Rh(O2CH)⁻ lies too close to its quartet to be sure of its spin.", "ωB97M-V": 0.91, "PBE0-D3(BJ)": 1.09, "r²SCAN-D4": 1.17, "B2GP-PLYP-D3(BJ)": 1.08, "CCSD(T)": 1.09}, {"member": "Rh(OAc) (X = OAc, acetato)", "note": "The doublet of Rh(OAc)⁻ lies too close to its quartet to be sure of its spin.", "ωB97M-V": 0.8, "PBE0-D3(BJ)": 0.98, "r²SCAN-D4": 1.06, "B2GP-PLYP-D3(BJ)": 0.97, "CCSD(T)": 1.0}, {"member": "Rh(acac) (X = acac, acetylacetonato)", "note": "The methods disagree on the spin of Rh(acac): the triplet is lower in B2GP-PLYP-D3(BJ), by up to 0.03 eV. The relaxed Rh(acac) is taken as the singlet in every method. The methods disagree on the spin of Rh(acac)⁻: the quartet is lower in B2GP-PLYP-D3(BJ), by up to 0.12 eV. The relaxed Rh(acac)⁻ is taken as the doublet in every method. Its own record has more doubts.", "ωB97M-V": 0.54, "PBE0-D3(BJ)": 0.63, "r²SCAN-D4": 0.76}, {"member": "Rh(hfac) (X = hfac, hexafluoroacetylacetonato)", "note": "In B2GP-PLYP-D3(BJ) the vertical affinity is above the adiabatic one, by up to 0.30 eV in electronic energy, which a method's own lowest structures and states couldn't give. These are single points on ωB97X-D3(BJ)'s, so at least one of the two values is poor there. The singlet of Rh(hfac) lies too close to its triplet to be sure of its spin. Its own record has more doubts.", "ωB97M-V": 1.54, "PBE0-D3(BJ)": 1.72, "r²SCAN-D4": 1.99, "B2GP-PLYP-D3(BJ)": 1.41}, {"member": "Rh(thd) (X = thd, 2,2,6,6-tetramethyl-3,5-heptanedionato)", "note": "The methods disagree on the spin of Rh(thd)⁻: the quartet is lower in B2GP-PLYP-D3(BJ), by up to 0.13 eV. The relaxed Rh(thd)⁻ is taken as the doublet in every method. The triplet of Rh(thd) lies too close to its singlet to be sure of its spin. Its own record has more doubts.", "ωB97M-V": 0.63, "PBE0-D3(BJ)": 0.7, "r²SCAN-D4": 0.84, "B2GP-PLYP-D3(BJ)": 0.58}, {"member": "Rh(Me-amd) (X = Me-amd, N,N'-dimethylacetamidinato)", "note": "The methods disagree on the spin of Rh(Me-amd)⁻: the doublet is lower in ωB97M-V, by up to 0.03 eV. The relaxed Rh(Me-amd)⁻ is taken as the quartet in every method. The triplet of Rh(Me-amd) lies too close to its singlet to be sure of its spin. Its own record has more doubts.", "ωB97M-V": 0.26, "PBE0-D3(BJ)": 0.43, "r²SCAN-D4": 0.51, "B2GP-PLYP-D3(BJ)": 0.37, "CCSD(T)": 0.37}, {"member": "Rh(iPr-amd) (X = iPr-amd, N,N'-diisopropylacetamidinato)", "note": "The methods disagree on the spin of Rh(iPr-amd)⁻: the doublet is lower in ωB97M-V, by up to 0.05 eV. The relaxed Rh(iPr-amd)⁻ is taken as the quartet in every method. The triplet of Rh(iPr-amd) lies too close to its singlet to be sure of its spin. Its own record has more doubts.", "ωB97M-V": 0.29, "PBE0-D3(BJ)": 0.45, "r²SCAN-D4": 0.53, "B2GP-PLYP-D3(BJ)": 0.38}, {"member": "Rh(dmae) (X = dmae, 2-dimethylaminoethoxo)", "note": "The triplet of Rh(dmae) lies too close to its singlet to be sure of its spin. In ωB97M-V, Rh(dmae) is a mixture of spins (⟨S²⟩ is 0.29, against 0.00 for a pure singlet), and no energy is corrected for that. Its own record has more doubts.", "ωB97M-V": 0.33, "PBE0-D3(BJ)": 0.5, "r²SCAN-D4": 0.61, "B2GP-PLYP-D3(BJ)": 0.46, "CCSD(T)": 0.49}]}, {"quantity": "the peak of the total cross section for ionisation by electrons, in Å²", "methods_and_checks": ["The binary-encounter-Bethe (BEB) model, on PySCF's Hartree–Fock orbitals with its threshold moved to DFT's ionisation energy, or on G₀W₀'s levels from ωB97X-D3(BJ). Both have core potentials beyond Ne. On 1 measured peak cross section of a transition metal's compound, BEB on Hartree–Fock's levels is off by 0.30 Å² (2.0%), but that is too few to judge."], "members": [{"member": "RhCp (X = Cp)", "BEB on Hartree–Fock's levels": 17.5, "BEB on G₀W₀'s levels": 20.8}, {"member": "Rh(MeCp) (X = MeCp, methylcyclopentadienyl)", "BEB on Hartree–Fock's levels": 20.1, "BEB on G₀W₀'s levels": 24.1}, {"member": "Rh(EtCp) (X = EtCp, ethylcyclopentadienyl)", "BEB on Hartree–Fock's levels": 22.6, "BEB on G₀W₀'s levels": 27.0}, {"member": "Rh(C5Me5) (X = C5Me5, pentamethylcyclopentadienyl)", "BEB on Hartree–Fock's levels": 31.3, "BEB on G₀W₀'s levels": 37.1}, {"member": "Rh(allyl) (X = allyl, allyl)", "BEB on Hartree–Fock's levels": 14.9, "BEB on G₀W₀'s levels": 17.5}, {"member": "RhH (X = H)", "BEB on Hartree–Fock's levels": 6.45, "BEB on G₀W₀'s levels": 7.79}, {"member": "RhMe (X = Me)", "note": "The singlet of RhMe lies too close to its triplet to be sure of its spin.", "BEB on Hartree–Fock's levels": 9.36, "BEB on G₀W₀'s levels": 11.3}, {"member": "Rh(SiH3) (X = SiH3, silyl)", "BEB on Hartree–Fock's levels": 10.3, "BEB on G₀W₀'s levels": 12.3}, {"member": "RhF (X = F)", "note": "In r²SCAN-D4, RhF slid away from the electronic state that it started in.", "BEB on Hartree–Fock's levels": 7.03, "BEB on G₀W₀'s levels": 8.26}, {"member": "RhCl (X = Cl)", "BEB on Hartree–Fock's levels": 9.35, "BEB on G₀W₀'s levels": 10.6}, {"member": "RhBr (X = Br)", "BEB on Hartree–Fock's levels": 10.3, "BEB on G₀W₀'s levels": 11.5}, {"member": "RhI (X = I)", "BEB on Hartree–Fock's levels": 11.7, "BEB on G₀W₀'s levels": 12.7}, {"member": "Rh(NH2) (X = NH2, amido)", "BEB on Hartree–Fock's levels": 9.27, "BEB on G₀W₀'s levels": 11.5}, {"member": "Rh(NMe2) (X = NMe2, dimethylamido)", "BEB on Hartree–Fock's levels": 14.8, "BEB on G₀W₀'s levels": 18.0}, {"member": "Rh(OH) (X = OH, hydroxo)", "BEB on Hartree–Fock's levels": 7.98, "BEB on G₀W₀'s levels": 9.91}, {"member": "Rh(OMe) (X = OMe, methoxo)", "BEB on Hartree–Fock's levels": 10.7, "BEB on G₀W₀'s levels": 13.1}, {"member": "Rh(O2CH) (X = O2CH, formato)", "BEB on Hartree–Fock's levels": 10.5, "BEB on G₀W₀'s levels": 12.4}, {"member": "Rh(OAc) (X = OAc, acetato)", "BEB on Hartree–Fock's levels": 13.1, "BEB on G₀W₀'s levels": 15.5}, {"member": "Rh(acac) (X = acac, acetylacetonato)", "note": "The methods disagree on the spin of Rh(acac): the triplet is lower in B2GP-PLYP-D3(BJ), by up to 0.03 eV. The relaxed Rh(acac) is taken as the singlet in every method. In ωB97M-V, Rh(acac) is a mixture of spins (⟨S²⟩ is 0.41, against 0.00 for a pure singlet), and no energy is corrected for that.", "BEB on Hartree–Fock's levels": 20.6, "BEB on G₀W₀'s levels": 24.6}, {"member": "Rh(hfac) (X = hfac, hexafluoroacetylacetonato)", "note": "The singlet of Rh(hfac) lies too close to its triplet to be sure of its spin.", "BEB on Hartree–Fock's levels": 20.5, "BEB on G₀W₀'s levels": 25.0}, {"member": "Rh(thd) (X = thd, 2,2,6,6-tetramethyl-3,5-heptanedionato)", "note": "The triplet of Rh(thd) lies too close to its singlet to be sure of its spin. In ωB97M-V, Rh(thd) is a mixture of spins (⟨S²⟩ is 0.38, against 0.00 for a pure singlet), and no energy is corrected for that.", "BEB on Hartree–Fock's levels": 35.8, "BEB on G₀W₀'s levels": 42.2}, {"member": "Rh(Me-amd) (X = Me-amd, N,N'-dimethylacetamidinato)", "note": "The triplet of Rh(Me-amd) lies too close to its singlet to be sure of its spin. In the reference determinant of CCSD(T), Rh(Me-amd) is a mixture of spins (⟨S²⟩ is 0.49, against 0.00 for a pure singlet), which makes CCSD(T) and B2GP-PLYP-D3(BJ) less sure.", "BEB on Hartree–Fock's levels": 21.7, "BEB on G₀W₀'s levels": 26.0}, {"member": "Rh(iPr-amd) (X = iPr-amd, N,N'-diisopropylacetamidinato)", "note": "The triplet of Rh(iPr-amd) lies too close to its singlet to be sure of its spin. In ωB97M-V, Rh(iPr-amd) is a mixture of spins (⟨S²⟩ is 0.16, against 0.00 for a pure singlet), and no energy is corrected for that.", "BEB on Hartree–Fock's levels": 31.8, "BEB on G₀W₀'s levels": 37.8}, {"member": "Rh(dmae) (X = dmae, 2-dimethylaminoethoxo)", "note": "The triplet of Rh(dmae) lies too close to its singlet to be sure of its spin. In ωB97M-V, Rh(dmae) is a mixture of spins (⟨S²⟩ is 0.29, against 0.00 for a pure singlet), and no energy is corrected for that.", "BEB on Hartree–Fock's levels": 21.7, "BEB on G₀W₀'s levels": 25.6}], "agreement": {"BEB on G₀W₀'s levels against BEB on Hartree–Fock's levels": {"on_each_member's_sign": {"agree": 24, "disagree": 0}, "on_each_pair's_order": {"agree": 268, "disagree": 5, "too_close_to_tell": 3}, "mean_difference": 3.05, "mean_absolute_difference_as_percent_of_the_mean_size": 18.8, "mean_absolute_difference_in_changes_between_members_as_percent_of_their_mean_size": 20.0}}}, {"quantity": "the mean static electronic polarisability, in Å³", "methods_and_checks": ["ωB97M-V without its VV10 term, in PySCF, with all electrons in x2c-TZVPPall and diffuse functions. The polarisability is the electronic part alone, from the dipole in small static fields. The check that follows covers only the members that are marked as within it. On 16 measured polarisabilities (of hydrides, halides, three metallocenes and OsO4), ωB97M-V is off by a mean of 0.31 Å³ (3.6%), which passes the limit of 6% that was set beforehand, as do its trends."], "members": [{"member": "RhCp (X = Cp)", "ωB97M-V": 12.7}, {"member": "Rh(MeCp) (X = MeCp, methylcyclopentadienyl)", "ωB97M-V": 14.7}, {"member": "Rh(EtCp) (X = EtCp, ethylcyclopentadienyl)", "ωB97M-V": 16.5}, {"member": "Rh(C5Me5) (X = C5Me5, pentamethylcyclopentadienyl)", "ωB97M-V": 22.2}, {"member": "Rh(allyl) (X = allyl, allyl)", "ωB97M-V": 10.1}, {"member": "RhH (X = H)", "ωB97M-V": 5.98}, {"member": "RhMe (X = Me)", "note": "The singlet of RhMe lies too close to its triplet to be sure of its spin.", "ωB97M-V": 8.3}, {"member": "Rh(SiH3) (X = SiH3, silyl)", "ωB97M-V": 10.7}, {"member": "RhF (X = F)", "note": "In r²SCAN-D4, RhF slid away from the electronic state that it started in.", "ωB97M-V": 4.32}, {"member": "RhCl (X = Cl)", "ωB97M-V": 7.9}, {"member": "RhBr (X = Br)", "ωB97M-V": 9.38}, {"member": "RhI (X = I)", "note": "It has no value, since the dipole didn't change linearly with the field."}, {"member": "Rh(NH2) (X = NH2, amido)", "ωB97M-V": 6.98}, {"member": "Rh(NMe2) (X = NMe2, dimethylamido)", "ωB97M-V": 11.7}, {"member": "Rh(OH) (X = OH, hydroxo)", "ωB97M-V": 5.57}, {"member": "Rh(OMe) (X = OMe, methoxo)", "ωB97M-V": 7.76}, {"member": "Rh(O2CH) (X = O2CH, formato)", "ωB97M-V": 6.7}, {"member": "Rh(OAc) (X = OAc, acetato)", "ωB97M-V": 8.68}, {"member": "Rh(acac) (X = acac, acetylacetonato)", "note": "The methods disagree on the spin of Rh(acac): the triplet is lower in B2GP-PLYP-D3(BJ), by up to 0.03 eV. The relaxed Rh(acac) is taken as the singlet in every method. In ωB97M-V, Rh(acac) is a mixture of spins (⟨S²⟩ is 0.41, against 0.00 for a pure singlet), and no energy is corrected for that.", "ωB97M-V": 15.6}, {"member": "Rh(hfac) (X = hfac, hexafluoroacetylacetonato)", "note": "The singlet of Rh(hfac) lies too close to its triplet to be sure of its spin.", "ωB97M-V": 15.3}, {"member": "Rh(thd) (X = thd, 2,2,6,6-tetramethyl-3,5-heptanedionato)", "note": "The triplet of Rh(thd) lies too close to its singlet to be sure of its spin. In ωB97M-V, Rh(thd) is a mixture of spins (⟨S²⟩ is 0.38, against 0.00 for a pure singlet), and no energy is corrected for that.", "ωB97M-V": 26.6}, {"member": "Rh(Me-amd) (X = Me-amd, N,N'-dimethylacetamidinato)", "note": "The triplet of Rh(Me-amd) lies too close to its singlet to be sure of its spin. In the reference determinant of CCSD(T), Rh(Me-amd) is a mixture of spins (⟨S²⟩ is 0.49, against 0.00 for a pure singlet), which makes CCSD(T) and B2GP-PLYP-D3(BJ) less sure.", "ωB97M-V": 15.4}, {"member": "Rh(iPr-amd) (X = iPr-amd, N,N'-diisopropylacetamidinato)", "note": "The triplet of Rh(iPr-amd) lies too close to its singlet to be sure of its spin. In ωB97M-V, Rh(iPr-amd) is a mixture of spins (⟨S²⟩ is 0.16, against 0.00 for a pure singlet), and no energy is corrected for that.", "ωB97M-V": 22.6}, {"member": "Rh(dmae) (X = dmae, 2-dimethylaminoethoxo)", "note": "The triplet of Rh(dmae) lies too close to its singlet to be sure of its spin. In ωB97M-V, Rh(dmae) is a mixture of spins (⟨S²⟩ is 0.29, against 0.00 for a pure singlet), and no energy is corrected for that.", "ωB97M-V": 14.6}]}]}